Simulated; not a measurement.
{"formula": "Tb3Si2S8I", "space_group": "C2/c", "property": "surface energy and band edges", "of": {"face": "(2 0 -1)", "termination": "S, with S at 0.09 Å and S at 0.56 Å beneath it as cut"}, "method": {"name": "r²SCAN on a slab, with HSE06 for the band edges that are marked so", "program": "our DFT code", "known_error": "In our tests on ten faces, ionisation energies were on average 0.4 eV off in HSE06 and 0.8 in r²SCAN, and up to 1.1 and 1.7 too low (MgO), and seven faces' affinities 0.3 and 0.4 eV off on average, and up to 0.9 and 1.2; the surface energy is untested."}, "notes": ["The band edges are the crystal's own, and leave out the face's states in the gap.", "The cut breaks 10.7 Tb–S (2.86 to 3.45 Å) and 2.1 Tb–I (3.47 Å) bonds per nm², for the two new faces together.", "The band edges leave out the 4f levels of Tb, which may really lie in the gap and set the ionisation energy or the affinity.", "The slab is bare and stoichiometric. A learned potential (PET-OMat) chose its cut and starting positions, from which r²SCAN relaxed it, with its middle held. A reconstruction may have been missed.", "The remaining notes are on the crystal's structure and ground state.", "Tb is calculated as trivalent, with its 4f electrons held in the core, so their moment and levels are left out. Its PAW file is pslibrary's, regenerated with an added f projector that was set by agreement with VASP.", "The gap in r²SCAN is usually too narrow, but the 4f levels that are left out, above all Pr's and Tb's, can really lie inside a wide gap, and make the real one narrower still.", "With spin–orbit coupling a gap in r²SCAN is usually too narrow, so it needn't be nearer the real one than the gap without.", "The ground state's values with spin–orbit coupling are our DFT code's without it, plus the changes that VASP finds in r²SCAN, since our DFT code can't add it with our PAW files that hold 4f electrons in the core."], "caution": "The crystal's structure or ground state is in some doubt; see the notes after the results.", "values": {"surface_energy_J_per_m2": 0.34, "ionisation_energy_eV": 6.86, "electron_affinity_eV": 4.01, "ionisation_energy_hse06_eV": 7.24, "electron_affinity_hse06_eV": 3.85, "gap_at_face_eV": 2.68, "filled_surface_states_above_valence_top_eV": 0.17, "tensile_surface_stress_averaged_over_directions_N_per_m": 0.6, "outer_atoms_move_out_from_slab_middle_A": {"S": -0.02}}, "structure": {"cell": {"a": 15.743, "b": 7.649, "c": 10.665, "beta": 99.41}, "sites": [["Tb", "4e", 0, 0.1143, 0.25], ["Tb", "8f", 0.2014, 0.3745, 0.6802], ["Si", "8f", 0.158, 0.0383, 0.0241], ["S", "8f", 0.0682, 0.1641, 0.5319], ["S", "8f", 0.1432, 0.2514, 0.1442], ["S", "8f", 0.147, 0.0982, 0.829], ["S", "8f", 0.2178, 0.4332, 0.4131], ["I", "4e", 0, 0.5199, 0.25]], "relaxed_in": "r²SCAN", "starting_structure": "a measured one from the Crystallography Open Database", "slab": {"atoms": 84, "thickness_A": 20.4, "surface_cell": {"a": 7.65, "b": 12.76, "gamma": 72.6}}}, "ground_state": {"method": "r²SCAN", "program": "our DFT code", "energy_above_hull_meV_per_atom": 13, "magnetic_order_without_4f_moments": "none"}, "notes_on_the_results": {"notes": ["The values leave out spin–orbit coupling, which takes the crystal's gap from 2.85 to 2.75 eV, and can move both band edges.", "The remaining notes are on the crystal's structure and ground state.", "The ground state's band edges weren't searched for again with spin–orbit coupling, so its gap with that may be too wide."]}, "run_times": {"this_property": ["The learned potential PET-OMat, first guess at the structure, which DFT may not use (28 atoms): 16 s on 4 vCPUs (AMD EPYC).", "The learned potential PET-OMat, screening and relaxations of candidate slabs, 3 runs (at most 128 atoms): from 74 s (1 face) to 10 min (14 faces) on 16 vCPUs (AMD EPYC), summing to 14 min.", "Our DFT code, r²SCAN relaxation in a fixed cell, 6 runs (cell with vacuum): from 44 s (28 atoms, 6 k-points, 6 steps) to 2.0 min (84 atoms, 4 k-points, 7 steps) on 16 vCPUs, summing to 6.5 min.", "Our DFT code, r²SCAN single point, 8 runs (cell with vacuum): from 16 s (56 atoms, 2 k-points) to 77 s (84 atoms, 6 k-points) on 16 vCPUs, summing to 4.6 min.", "Our DFT code, r²SCAN single point, 4 runs (28 atoms): from 32 s (4 k-points, cell with vacuum) to 62 s (24 k-points) on 4 vCPUs (Intel Xeon), summing to 3.5 min.", "Our DFT code, r²SCAN single point with band energies, 3 runs (cell with vacuum): from 47 s (56 atoms, 9 k-points, bands at 20 k-points) to 3.2 min (84 atoms, 6 k-points, bands at 17 k-points) on 16 vCPUs (Intel Xeon), summing to 6.2 min.", "Our DFT code, r²SCAN single point with band energies, 2 runs (28 atoms, bands at 1 k-point): 28 s (15 k-points) and 37 s (18 k-points) on 4 vCPUs (Intel Xeon).", "Our DFT code, HSE06 single point with band energies (28 atoms, 18 k-points, bands at 3 k-points): 3.3 min on 32 vCPUs (Intel Xeon).", "Our DFT code, HSE06 single point, 2 runs (cell with vacuum): 4.5 min (28 atoms, 4 k-points) and 7.7 min (56 atoms, 2 k-points) on 16 vCPUs (Intel Xeon).", "Our DFT code, HSE06 single point (56 atoms, 4 k-points, cell with vacuum): 53 min on 32 vCPUs (Intel Xeon).", "Together these used 42 vCPU-hours.", "These runs were for 3 cuts of its faces together."]}}